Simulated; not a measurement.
{"formula": "AlCrCl6", "space_group": "C2", "property": "refractive index and optical absorption", "method": {"name": "r²SCAN+U+rVV10 by independent particles, moved to HSE06's gap, without excitons, local fields, phonons or spin–orbit coupling", "program": "dft", "known_error": "We have no test on magnets, and in our tests on 54 other crystals with direct gaps over 1.2 eV, it missed the refractive index measured below the gap by 3% on average."}, "notes": ["In a magnet one shift for all transitions is crude, and those within an ion's own shell, which colour many such crystals, are missing. Local fields would lower the index and the absorption most for light polarised perpendicular to its layers. In our tests on four layered semiconductors, that index less the one within the layers was 0.2 to 0.6 too high, so a large birefringence may be half the real one, and a small one many times too small or of the wrong sign.", "The onsets share the error of HSE06's gap. In our tests on 44 magnetic insulators of 3d metals, HSE06 missed the measured gap, mostly an edge of absorption, by 0.7 eV on average, and was usually too wide.", "Coordinates of k are in the reciprocal axes of the conventional cell.", "The remaining notes are on the crystal's structure and ground state.", "In our tests on five chlorides and bromides, the gap in r²SCAN with a U was up to 1.5 eV too narrow.", "r²SCAN+U+rVV10 can choose the wrong magnetic order, or give one to a crystal that really has none."], "caution": "The crystal's structure or ground state is in some doubt; see the notes after the results.", "values": {"refractive_index_at_long_wavelengths": 1.88, "electronic_permittivity": 3.55, "refractive_index_at_589_nm": 1.93, "refractive_index_at_589_nm_by_polarisation": {"perpendicular to the ab plane": 1.88, "along a": 1.95, "along b": 1.95}, "birefringence_at_long_wavelengths": 0.062, "birefringence_at_589_nm": 0.073, "abbe_number": 26, "onset_of_direct_absorption_at_1_per_μm_eV": 4.11, "onset_above_band_gap_eV": 0.13, "onset_of_direct_absorption_at_10_per_μm_eV": 4.25, "direct_absorption_at_589_nm_per_μm": 0, "efficiency_of_an_ideal_solar_cell_0.5_μm_thick_by_direct_absorption_percent": 0.0}, "structure": {"cell": {"a": 5.953, "b": 10.305, "c": 6.102, "beta": 108.46}, "sites": [["Al", "2a", 0, 0, 0], ["Cr", "2a", 0, 0.3331, 0], ["Cl", "4c", 0.2183, 0.1646, 0.2312], ["Cl", "4c", 0.2456, 0.99, 0.7713], ["Cl", "4c", 0.251, 0.345, 0.771]], "relaxed_in": "r²SCAN+U+rVV10 (U = 1 eV on Cr)", "starting_structure": "a calculated one from the Open Quantum Materials Database"}, "ground_state": {"method": "r²SCAN+U+rVV10", "program": "dft", "energy_above_hull_meV_per_atom": 0, "magnetic_order": "ferromagnetic", "kind_of_order_is_decided_in_this_method": false}, "notes_on_the_results": {"notes": ["Every transition is moved up by 1.20 eV, which makes the least direct gap 4.09 eV, as in HSE06. The band gap in HSE06 is 3.98 eV, and without phonons nothing is absorbed between the two.", "The transition across r²SCAN+U+rVV10's least direct gap, at the zone-boundary point k = (0, 1, 0), is weak: its Kane energy 2|p|²/m is 0.04 eV, as a mean over polarisations. The first transition at that point whose mean Kane energy is 1 eV or more lies 1.35 eV higher.", "The polarisations' onsets lie close together: their spread, from where one reaches 1 per μm to where all do, is 0.02 eV.", "Up to 11 eV, the mean ε₂, smoothed by 0.1 eV, has 5 peaks, of which the lowest in energy and the most prominent are 1.3 at 4.3 eV, 1.9 at 4.9 eV, 3.3 at 6.6 eV and 1.8 at 7.9 eV.", "The remaining notes are on the crystal's structure and ground state.", "The magnetic order is undecided, since the lowest states are too close to rank with confidence.", "The gap depends on the order: in r²SCAN+U+rVV10 and on the same k-points, another state, with opposed spins and no net moment, has a gap that is 0.16 eV wider."]}, "run_times": {"this_property": ["HSE06 single point with band energies (8 atoms, 36 k-points, bands at 7 k-points, spin-polarised): 17 s on 16 vCPUs (AMD EPYC).", "r²SCAN+U+rVV10 single point with independent-particle optics (8 atoms, 240 k-points, 70 bands, k·p interpolation between the k-points, spin-polarised): 41 s on 16 vCPUs (AMD EPYC).", "r²SCAN+U+rVV10 single point with independent-particle optics (8 atoms, 240 k-points, 1 k-point for the optics, 21 empty bands, spin-polarised): 31 s on 16 vCPUs (AMD EPYC).", "Together these used 24 vCPU-minutes."]}}